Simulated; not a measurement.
{"property": "adsorption energy", "adsorbate": "SiH2Cl2", "adsorbate_name": "dichlorosilane", "adsorbate_formula": "H2Cl2Si", "surface": "bare MgO(100)", "series": ["Adsorption of the chlorosilanes on bare MgO(100), changing the number of Cl", "Adsorption of the disubstituted silanes, SiH2X2, on bare MgO(100), changing the group X", "Adsorption of SiH2Cl2 on bare oxides, changing the oxide"], "definition": "The energy of the slab with one adsorbate, less those of the relaxed clean slab and the free adsorbate, so that a negative one means binding. It has no zero-point, thermal or spin–orbit term.", "method": "Plane-wave PAW DFT, with a dipole correction and Gaussian smearing of 0.01 eV, extrapolated to none. r²SCAN+rVV10 relaxed the slabs at a cutoff of 570 eV with the Γ point. rev-vdW-DF2, RPBE-D3, HSE06-D3 and ωB97M-V are self-consistent single points on those structures, at 510 eV (570 for ωB97M-V). D3 is the dftd3 library's, with zero damping for RPBE and Becke–Johnson damping for HSE06. The free adsorbate is in a box, at Γ. The DFT code's cutoffs are the middle of a smooth edge, and its single points have its search for lower electronic states. The slab's runs have no spin, and that with the adsorbate was tested for a magnetic state.", "slab": "The slab was cut from the bulk crystal, with 3 planes, of which the lowest is held. Its back is bare and relaxed. Its cell has 48 Mg and 48 O, and one adsorbate on one side, which is 0.71 per nm².", "search": "The learned potential PET-MAD with D3 proposed poses from 80 starts and 48 further moves. DFT took a few steps in 3 trials, and went on to relax 2. The search was for the whole molecule, and didn't look for its reactions, whose products may lie much lower. Starts were put in contact, so a barrier may lie between the gas and a structure here.", "known_errors": "Against 25 measured energies of small molecules on bare MgO, TiO₂ and ZnO, r²SCAN+rVV10 passed our check. It missed them by 0.12 eV on average (20% of their mean), always binding too strongly, and changes between like cases by 0.08 eV (23%). The other methods' errors in the energies were 9% in rev-vdW-DF2, 17% in RPBE-D3, 24% in HSE06-D3 and 19% in ωB97M-V. None of those adsorbates had Cl or Si, so this case counts as unchecked. In 76 adsorptions of molecules on silicon and, less often, its oxide and nitride, mostly weak ones, the mean differences from our values corrected to CCSD(T) were 8% (0.05 eV) for r²SCAN+rVV10, 10% for rev-vdW-DF2, 12% for ωB97M-V, 15% for RPBE-D3 and 17% for HSE06-D3. In 70 random cases, two searches that were at least as thorough as this one differed by over 0.05 eV in five (by up to 1.2 eV, or about 50%), and in a sixth only one of them found a minimum with the molecule whole. So a lower structure is missed in a few per cent or more. In 25 cases, 1.3 to 2 times the area moved the energy by 0.02 eV on average (1%), and 0.19 at most. In 27 cases on nine crystalline faces, a slab half as thick again moved it by 0.01 eV on average (1%) and 0.08 at most, but on rutile TiO₂(110) the thickness moved it by up to 0.3 eV (12%).", "adsorption_energy_eV": {"r²SCAN+rVV10": -1.45, "rev-vdW-DF2": -1.18, "RPBE-D3": -1.42, "HSE06-D3": -1.78, "ωB97M-V": -1.45}, "agreement": "The 5 functionals agree on the sign. They span 0.60 eV, or 41% of r²SCAN+rVV10's value.", "in_r²SCAN+rVV10": {"geometry": {"about": "A bond here is a distance within 0.4 Å of the sum of two covalent radii, or 0.3 Å with H.", "binding": "Its Si is bonded to 1 O of the surface; 2 of its Cl are each bonded to 1 Mg of the surface. Within the slab 1 Mg–O bond opened.", "bonds_to_the_surface": {"adsorbate Si (which had bonds to 2 Cl and 2 H) to surface O (which had bonds to 5 Mg)": {"ang": [1.68], "bond_index_ICOBI": [0.78]}, "adsorbate Cl (which had bonds to 1 Si) to surface Mg (which had bonds to 5 O)": {"ang": [2.49, 2.49], "bond_index_ICOBI": [0.13, 0.13]}}, "height_of_its_lowest_Si_over_the_outermost_Mg_and_O_ang": 2.22, "its_most_changed_bonds_free_and_adsorbed_ang": {"Si–Cl": [[2.04, 2.309], [2.04, 2.309]], "Si–H": [[1.473, 1.478], [1.473, 1.478]]}, "largest_move_in_the_slab_but_for_H_ang": {"O": 0.54}, "shortest_distance_to_its_periodic_images_ang": 9.22}, "parts_of_the_energy_eV": {"straining_the_slab": 1.3, "straining_the_adsorbate": 3.27, "joining_the_two_in_those_shapes": -6.02}, "rVV10's_term_within_the_whole_eV": -0.3, "bader_charges_e": {"net_on_the_adsorbate's_atoms": -0.1, "at_its_closest_bonds_before_and_after": {"adsorbate Si (which had bonds to 2 Cl and 2 H)": [2.91, 2.94], "surface O (which had bonds to 5 Mg)": [-1.74, -1.75], "adsorbate Cl (which had bonds to 1 Si)": [-0.78, -0.82], "surface Mg (which had bonds to 5 O)": [1.74, 1.75]}}, "dipole_of_the_free_adsorbate_debye": 1.12, "shift_of_the_vacuum_level_on_adsorption_eV": 0.99, "vibrations": {"about": "Harmonic and unscaled. The slab is fixed but for atoms bonded to the adsorbate (unless 6.5 or more times as heavy as their partner), so some modes are partly the slab's. The zero-point change is with all of it fixed. The adsorbed list has only modes with over 12% of their kinetic energy on the adsorbate, so it may lack the Si–O and Mg–Cl stretching against the surface, in which mostly the slab's lighter atom moves. Modes against the surface are rough, and those under 100 cm⁻¹ aren't listed.", "free_per_cm": [2277, 2264, 956, 874, 713, 596, 584, 522, 186], "adsorbed_per_cm": [2231, 2176, 986, 965, 808, 774, 686, 426, 341, 320, 254, 253, 225, 220, 157, 157, 109], "change_of_zero_point_energy_on_adsorption_eV": 0.04}, "other_relaxed_structures": [{"binding": "Its Si is bonded to 1 O of the surface; 2 of its Cl are each bonded to 1 Mg of the surface; 1 of its H is bonded to 1 Mg of the surface.", "closest_bonds": ["adsorbate Si (which had bonds to 2 Cl and 2 H) to surface O (which had bonds to 5 Mg), 1.68 Å", "adsorbate Cl (which had bonds to 1 Si) to surface Mg (which had bonds to 5 O), 2.47 Å"], "energy_from_the_same_zero_eV": -1.23}], "structure": {"about": "In Å, from the slab's nearest atom, with z along the outward normal.", "cell_ang": [[11.866, 0.0, 0.0], [0.0, 11.866, 0.0], [0.0, 0.0, 25.0]], "adsorbate": ["Si 0.00 0.00 1.68", "H 0.98 -0.98 2.21", "H -0.98 0.97 2.21", "Cl 1.61 1.61 2.05", "Cl -1.61 -1.61 2.05"], "nearest_atoms_of_the_slab": ["O 0.00 0.00 0.00", "Mg -1.58 -1.58 -0.44", "Mg 1.58 1.58 -0.44", "Mg 1.56 -1.56 -0.54", "Mg -1.56 1.56 -0.54", "O -3.00 -3.00 -0.59", "O 3.00 3.00 -0.59", "O 0.02 -2.96 -0.56", "O -2.96 0.02 -0.56", "O 2.96 -0.02 -0.56", "O -0.02 2.96 -0.56", "Mg -1.49 -4.46 -0.57", "Mg -4.46 -1.49 -0.57", "Mg 4.46 1.49 -0.57", "Mg 1.49 4.46 -0.57", "Mg 0.00 0.00 -2.75"]}}, "orbital_levels_from_the_vacuum_eV": {"about": "A thin slab's edges differ from a thick crystal's, and may be those of either face. An empty level within 1.2 eV of the vacuum is left out.", "r²SCAN+rVV10": {"clean_slab_over_the_whole_zone": {"highest_filled": -5.45, "lowest_empty": -1.36}, "free_adsorbate": {"highest_filled": -8.08}, "with_the_adsorbate_on_the_mesh": {"highest_filled": -6.41, "lowest_empty": -2.24, "shares_of_those_on_the_adsorbate": [0.0, 0.02]}}, "HSE06": {"clean_slab_over_the_whole_zone": {"highest_filled": -6.1, "lowest_empty": -1.22}, "free_adsorbate": {"highest_filled": -8.72}, "with_the_adsorbate_on_the_mesh": {"highest_filled": -7.11, "lowest_empty": -2.14, "shares_of_those_on_the_adsorbate": [0.0, 0.01]}}}, "runs_below": "They are those on the slab with its adsorbate, and any that ran out of memory. The references' had like inputs, and are left out with their warnings. The first steps were stopped after six on purpose, which the DFT code can call a failure.", "run_times": ["search for poses with the learned potential PET-MAD-S 1.6.0 and D3 (101 atoms): 1,252 s on 16 vCPUs (AMD EPYC).", "r²SCAN+rVV10 first steps from several poses in the DFT code (101 atoms): 259 s on 8 vCPUs (AMD EPYC).", "r²SCAN+rVV10 forces at displaced structures, for vibrations, in the DFT code (101 atoms): 1,629 s on 8 vCPUs (AMD EPYC).", "r²SCAN+rVV10 single point, 2 runs (101 atoms): 139 to 278 s each on 8 vCPUs (AMD EPYC).", "rev-vdW-DF2 and RPBE single points (101 atoms): 46 s on 8 vCPUs (AMD EPYC).", "HSE06 single point (101 atoms): 15 s on one H200.", "ωB97M-V single point (101 atoms): 20 s on one H200."]}